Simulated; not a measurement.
{"formula": "W2RhIr5", "space_group": "Amm2", "property": "surface energy and work function", "of": {"face": "(0 0 1)", "terminations": ["2 Ir, with WRh at 0.78 Å beneath it as cut", "2 Ir, with WIr at 0.78 Å beneath it as cut"]}, "method": {"name": "r²SCAN on a slab", "program": "dft", "known_error": "In our r²SCAN tests, work functions were 0.2 eV too low on average and up to 0.7 (37 faces of 16 crystals), and five elements' mean surface energies within 21% of measurement; compounds' are untested."}, "notes": ["The surface stress is rough: in our test on one face of a metal, it went from 0.8 to 1.9 N/m with the mesh and the thickness.", "The cut breaks 24.8 Ir–Ir (2.71 to 2.74 Å), 16.6 W–Ir (2.75 to 2.76 Å) and 8.3 Rh–Ir (2.75 Å) bonds per nm², for the two new faces together.", "The slab's two sides differ, so its energy and stress are their means, and any pair of numbers is in the order of the terminations.", "The slab is bare and stoichiometric. A learned potential (PET-OMat) chose its cut and starting positions, from which r²SCAN relaxed it, with its middle held. A reconstruction may have been missed, and no other thickness was tried.", "The values leave out spin–orbit coupling."], "values": {"mean_surface_energy_J_per_m2": 3.03, "work_function_eV": [5.13, 5.21], "mean_tensile_surface_stress_averaged_over_directions_N_per_m": 3.5, "outer_atoms_move_out_from_slab_middle_A": [{"Ir": -0.1}, {"Ir": -0.1}]}, "structure": {"cell": {"a": 4.389, "b": 5.504, "c": 9.52}, "sites": [["W", "2a", 0, 0, 0], ["W", "2b", 0.5, 0, 0.3325], ["Rh", "2a", 0, 0, 0.4986], ["Ir", "2b", 0.5, 0, 0.8312], ["Ir", "4d", 0, 0.2489, 0.7493], ["Ir", "4e", 0.5, 0.249, 0.5818]], "relaxed_in": "r²SCAN", "starting_structure": "a calculated one from the Open Quantum Materials Database", "slab": {"atoms": 24, "thickness_A": 14.3, "surface_cell": {"a": 4.39, "b": 5.5, "gamma": 90.0}}}, "ground_state": {"method": "r²SCAN", "program": "dft", "energy_above_hull_meV_per_atom": 0, "magnetic_order": "none"}, "run_times": {"this_property": ["The learned potential PET-OMat, first guess at the structure, which DFT may not use (8 atoms): 7 s on 4 vCPUs (AMD EPYC).", "The learned potential PET-OMat, screening and relaxations of candidate slabs, 3 runs (at most 112 atoms): from 50 s (1 face) to 2.1 min (12 faces) on 16 vCPUs, summing to 4.1 min.", "r²SCAN relaxation in a fixed cell, 3 runs (24 atoms, cell with vacuum): from 29 s (63 k-points, 6 steps) to 39 s (49 k-points, 6 steps) on 16 vCPUs, summing to 1.7 min.", "r²SCAN single point, 6 runs: from 17 s (8 atoms, 1,820 k-points) to 77 s (24 atoms, 130 k-points, cell with vacuum) on 16 vCPUs, summing to 5.2 min.", "Together these used 2.9 vCPU-hours.", "These runs were for 3 cuts of its faces together."]}}